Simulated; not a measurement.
{"formula": "C16H15N3O6", "space_group": "P1", "property": "relaxed structure and formation energy", "method": {"name": "r²SCAN+rVV10", "program": "dft", "known_error": "On molecular and organic crystals with hydrogen in our tests, none with a Hubbard U, it put 14 formation energies 0.1 eV per atom below their measured enthalpies, and made volumes 5% too small, on average. Its competing phases and elements may have used any of our builds. Put on one zero, their energies agreed within 0.13 meV per atom in nine of ten, but about one magnetic run in fifty ended in another state."}, "notes": ["The hull is built from a list of measured and predicted phases of these elements, in the same method. Most of those were relaxed by a learned potential and then loosely by DFT, which in a few left the potential's cell as it was.", "The formation energy leaves out zero-point energy, which matters with so much hydrogen, and in our tests those of compounds rich in N–H bonds lay 0.06 to 0.19 eV per atom below their measured enthalpies.", "The cohesive energy is relative to free atoms, and not to free molecules.", "An organic compound can lie far above the hull and still keep, since its bonds change only over high barriers.", "The groups are judged by their atoms' distances, and leave out bonds to metals.", "A label such as C1 counts that element's sites, in the structure's order.", "The formation energy is relative to graphite, H₂ molecules, O₂ molecules and N₂ molecules.", "Our list of phases has no other structure of this formula, so none was compared."], "caution": "Some of these results are doubtful; see the notes after them.", "structure": {"cell": {"a": 4.638, "b": 7.862, "c": 9.889, "alpha": 81.68, "beta": 82.4, "gamma": 75.78}, "sites": [["C", "1a", 0, 0, 0], ["C", "1a", -0.0025, 0.7319, 0.1658], ["C", "1a", 0.0846, 0.8967, 0.1216], ["C", "1a", 0.4848, 0.851, 0.7382], ["C", "1a", 0.501, 0.1203, 0.5812], ["C", "1a", 0.5193, 0.5665, 0.8857], ["C", "1a", 0.5882, 0.7309, 0.8597], ["C", "1a", 0.6154, 0.4529, 0.0009], ["C", "1a", 0.7336, 0.0621, 0.4626], ["C", "1a", 0.7575, 0.0616, 0.7896], ["C", "1a", 0.7513, 0.7839, 0.9501], ["C", "1a", 0.7712, 0.5038, 0.0922], ["C", "1a", 0.8331, 0.9484, 0.9164], ["C", "1a", 0.8372, 0.6719, 0.0715], ["C", "1a", 0.9575, 0.5027, 0.3735], ["C", "1a", 0.9778, 0.5291, 0.5209], ["H", "1a", 0.0686, 0.1232, 0.9715], ["H", "1a", 0.0998, 0.3749, 0.3498], ["H", "1a", 0.1975, 0.6978, 0.3349], ["H", "1a", 0.2666, 0.6382, 0.5878], ["H", "1a", 0.2814, 0.1094, 0.5622], ["H", "1a", 0.3956, 0.5267, 0.815], ["H", "1a", 0.4924, 0.2559, 0.5958], ["H", "1a", 0.5396, 0.141, 0.2923], ["H", "1a", 0.5669, 0.3232, 0.0202], ["H", "1a", 0.7362, 0.9266, 0.4472], ["H", "1a", 0.7272, 0.505, 0.3603], ["H", "1a", 0.8137, 0.649, 0.5464], ["H", "1a", 0.8442, 0.4087, 0.1782], ["H", "1a", 0.955, 0.0632, 0.4879], ["H", "1a", 0.923, 0.4169, 0.5896], ["O", "1a", 0.2729, 0.5446, 0.5322], ["O", "1a", 0.305, 0.1147, 0.1588], ["O", "1a", 0.3197, 0.817, 0.663], ["O", "1a", 0.3559, 0.8801, 0.3055], ["O", "1a", 0.6788, 0.1783, 0.3406], ["O", "1a", 0.8417, 0.1984, 0.7537], ["N", "1a", 0.0628, 0.6454, 0.287], ["N", "1a", 0.2541, 0.9666, 0.199], ["N", "1a", 0.5782, 0.0075, 0.7089]], "relaxed_in": "r²SCAN+rVV10", "before_relaxation": {"source": "a measured one from the Crystallography Open Database", "space_group": "P1", "cell": {"a": 4.712, "b": 8.032, "c": 9.997, "alpha": 80.49, "beta": 81.98, "gamma": 77.32}, "sites": [["C", "1a", 0, 0, 0], ["C", "1a", 0.001, 0.7363, 0.1679], ["C", "1a", 0.0859, 0.8982, 0.1205], ["C", "1a", 0.4954, 0.8447, 0.7458], ["C", "1a", 0.5015, 0.1135, 0.5871], ["C", "1a", 0.5315, 0.5665, 0.8955], ["C", "1a", 0.5953, 0.7284, 0.8689], ["C", "1a", 0.6288, 0.4556, 0.01], ["C", "1a", 0.7296, 0.067, 0.4687], ["C", "1a", 0.7559, 0.0583, 0.7941], ["C", "1a", 0.7575, 0.7827, 0.9563], ["C", "1a", 0.7814, 0.5079, 0.0978], ["C", "1a", 0.836, 0.9473, 0.9188], ["C", "1a", 0.8447, 0.674, 0.0766], ["C", "1a", 0.9602, 0.5077, 0.378], ["C", "1a", 0.981, 0.5302, 0.5231], ["H", "1a", 0.0569, 0.1081, 0.9739], ["H", "1a", 0.0811, 0.3959, 0.3569], ["H", "1a", 0.2025, 0.686, 0.3224], ["H", "1a", 0.2679, 0.6173, 0.5868], ["H", "1a", 0.3082, 0.0996, 0.5679], ["H", "1a", 0.4223, 0.5305, 0.8366], ["H", "1a", 0.4865, 0.2354, 0.5983], ["H", "1a", 0.5566, 0.1424, 0.3056], ["H", "1a", 0.5893, 0.3426, 0.0276], ["H", "1a", 0.7348, 0.9475, 0.4539], ["H", "1a", 0.7549, 0.5104, 0.3647], ["H", "1a", 0.8412, 0.635, 0.5474], ["H", "1a", 0.8457, 0.4296, 0.1749], ["H", "1a", 0.925, 0.0728, 0.4911], ["H", "1a", 0.9316, 0.4297, 0.5865], ["O", "1a", 0.2717, 0.5454, 0.534], ["O", "1a", 0.2993, 0.1176, 0.1546], ["O", "1a", 0.3385, 0.8063, 0.6728], ["O", "1a", 0.3551, 0.887, 0.3014], ["O", "1a", 0.6646, 0.1814, 0.3476], ["O", "1a", 0.8306, 0.1973, 0.757], ["N", "1a", 0.067, 0.6501, 0.2891], ["N", "1a", 0.2526, 0.9701, 0.1961], ["N", "1a", 0.5838, 0.0008, 0.7142]]}}, "values": {"formation_energy_eV_per_atom": -0.268, "energy_above_hull_meV_per_atom": 278, "cohesive_energy_eV_per_atom": 5.01, "band_gap_eV": 1.97, "gap_is_direct": false, "least_direct_gap_eV": 2.09, "density_g_per_cm3": 1.67, "volume_Å3_per_atom": 8.6, "magnetic_order": "none", "covalent_groups_of_non_metals_per_formula_unit": {"C16H15N3O6": 1}, "dimensions_of_bonding": 0, "is_polar": true, "nearest_neighbours_Å": {"H–O": 0.97, "H–N": 1.02, "C–H": 1.08, "C–O": 1.22, "O–N": 1.24, "C–N": 1.32, "C–C": 1.37}, "neighbours": {"C1, C6, C8 and C12": "1 H at 1.08 Å and 2 C at 1.37 to 1.41 Å (C–C–C 120 to 121°)", "C2 and C3": "1 N at 1.32 to 1.41 Å and 2 C at 1.39 to 1.46 Å", "C4 and C10": "1 O at 1.22 to 1.23 Å, 1 N at 1.38 to 1.40 Å and 1 C at 1.46 to 1.47 Å", "C5 and C15": "2 H at 1.09 to 1.10 Å (109° apart), 1 N at 1.45 to 1.47 Å and 1 C at 1.52 to 1.53 Å (N–C–C 106 to 110°)", "C7, C11, C13 and C14": "3 C at 1.37 to 1.47 Å", "C9 and C16": "2 H at 1.09 Å (108° apart), 1 O at 1.42 Å and 1 C at 1.52 to 1.53 Å (O–C–C 108 to 111°)", "H1, H2, H5, H6, H7, H9, H10, H11, H12, H13, H14 and H15": "1 C at 1.08 to 1.10 Å", "H3": "1 N at 1.02 Å, facing 1 O at 1.74 Å (N–H···O 137°)", "H4 and H8": "1 O at 0.97 Å, facing 1 O at 1.76 to 1.88 Å (O–H···O 164 to 168°)", "O1 and O5": "1 H at 0.97 Å and 1 C at 1.42 Å", "O2 and O4": "1 N at 1.24 to 1.25 Å", "O3 and O6": "1 C at 1.22 to 1.23 Å", "N1": "1 H at 1.02 Å and 2 C at 1.32 and 1.45 Å (C–N–C 133°)", "N2": "2 O at 1.24 and 1.25 Å (120° apart) and 1 C at 1.41 Å", "N3": "3 C (1 at 1.38, 1 at 1.40 and 1 at 1.47 Å)"}, "lowest_mixture_of_other_formulas": [{"formula": "(NH4)2CO3·H2O", "space_group": "Pnma", "share_of_atoms": 0.637, "formation_energy_eV_per_atom": -0.855, "structure_is_from": "OQMD"}, {"formula": "C", "share_of_atoms": 0.362}], "energy_above_that_mixture_meV_per_atom": 278}, "measured": ["Measured at 193 K: a = 4.712 Å, b = 8.032 Å, c = 9.997 Å, α = 80.49°, β = 81.98° and γ = 77.32° (Acta Crystallographica E, 2007; COD 2215635). The relaxed volume is 4.9% smaller. In the measured cell, the relaxed fractional coordinates put every atom but H within 0.12 Å of its measured place, and every H within 0.24 Å. A measured place of H is often rough, above all where it was found with X-rays, which hardly see H and put it too near the atom that it is bonded to.", "Measured: volume 9.05 Å³/atom (193 K, diffraction)."], "notes_on_the_results": {"notes": ["DFT reaches this structure both by itself and after a learned potential has taken the relaxation's first steps. No distortion of lower symmetry was looked for, except any that an order of spins or orbitals brings, so the crystal may be unstable against one.", "The strongest bonds, judged by their lengths, form separate C₁₆H₁₅O₆N₃ groups, and the shortest contact between those is H–O at 1.76 Å. Between atoms other than H it is O–O at 2.72 Å.", "No moments survive from a start with parallel spins.", "The band gap is indirect, from the zone-boundary point k = (0, 0.5, 0) to the zone-boundary point k = (0.5, 0, 0.5). The least direct gap lies at a point near k = (0.39, 0.32, 0.39). Here k is in the reciprocal axes of the conventional cell.", "In our tests on crystals of molecules, so narrow a gap in r²SCAN+rVV10 was typically 25 to 40% narrower than HSE06's, which may itself be too narrow."]}, "run_times": {"relaxation_and_ground_state": ["The learned potential PET-MAD, first guess at the structure, which DFT may not use (40 atoms): 29 s on 4 vCPUs (Intel Xeon).", "r²SCAN+rVV10 single point, 2 runs (40 atoms, spin-polarised): 11 s (24 k-points) and 14 s (30 k-points) on 16 vCPUs (AMD EPYC).", "r²SCAN+rVV10 relaxation, 5 runs (40 atoms): from 11 s (30 k-points, 2 steps) to 36 s (120 k-points, 2 steps) on 16 vCPUs, summing to 1.9 min.", "r²SCAN+rVV10 single point with band energies, 3 runs (40 atoms, 30 k-points): from 12 s (bands at 30 k-points) to 22 s (bands at 137 k-points) on 16 vCPUs (AMD EPYC), summing to 52 s.", "Together these used 52 vCPU-minutes."]}}